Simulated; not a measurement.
{"formula": "Zn3V2O8", "space_group": "C2/c", "property": "spin–orbit splittings at the band edges", "method": {"name": "r²SCAN with spin–orbit coupling", "program": "dft", "known_error": "In our tests on 11 semiconductors with no atom heavier than tellurium, r²SCAN's split-off energies were typically 5% under the measured ones (in Carrier and Wei, arXiv:cond-mat/0403409), while its gaps are usually too narrow, and its spin splittings have had only one test against measurement (Sakano et al., arXiv:1205.3005)."}, "notes": ["The bands, and so the gap, were made self-consistent with spin–orbit coupling, with no atom moved.", "The crystal has an inversion, which with time reversal keeps every level twofold, so no band's spins are split.", "The remaining notes are on the crystal's structure and ground state.", "In our tests on thirteen oxides of pentavalent V, the gap in r²SCAN was from 13% narrower than the measured one to 30% wider, and more often wider."], "caution": "The crystal's structure or ground state is in some doubt; see the notes after the results.", "values": {"r²SCAN_gap_without_the_coupling_eV": 3.33, "r²SCAN_gap_with_the_coupling_eV": 3.32, "valence_top_at": "Γ", "conduction_bottom_at": "Γ", "valence_spin_splitting_meV": 0, "valence_spin_splitting_coefficient_α_eV_Å": 0, "conduction_spin_splitting_meV": 0, "conduction_spin_splitting_coefficient_α_eV_Å": 0}, "measured": ["Measured on V2Zn3O8 (Cmce): band gap 2.96 eV (powder, UV-vis absorption edge with integrating sphere)."], "structure": {"cell": {"a": 9.795, "b": 6.858, "c": 10.111, "beta": 110.41}, "sites": [["Zn", "4e", 0, 0.2158, 0.25], ["Zn", "8f", 0.1394, 0.4203, 0.9723], ["V", "8f", 0.1678, 0.1642, 0.6861], ["O", "8f", 0.0716, 0.0396, 0.1409], ["O", "8f", 0.0716, 0.3624, 0.5939], ["O", "8f", 0.2056, 0.1959, 0.8647], ["O", "8f", 0.1719, 0.3669, 0.3525]], "relaxed_in": "r²SCAN", "starting_structure": "a guess, made by putting other elements into another crystal's structure, and relaxing or resizing it with learned potentials"}, "ground_state": {"method": "r²SCAN", "program": "dft", "energy_above_hull_meV_per_atom": 3, "magnetic_order": "none"}, "notes_on_the_results": {"notes": ["Without the coupling, neither edge is a threefold level that lies clear of the other bands, so no split-off energy is given.", "The remaining notes are on the crystal's structure and ground state.", "The crystal's relaxation moved far from the starting structure."]}, "run_times": {"this_property": ["r²SCAN+SOC single point with band energies (26 atoms, 30 k-points, with a search for the band edges over many further k-points): 33 s on 16 vCPUs (AMD EPYC)."]}}